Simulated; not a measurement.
{"formula": "C28H24HgN2O2S2", "space_group": "P-1", "property": "relaxed structure and formation energy", "method": {"name": "r²SCAN+rVV10", "program": "dft", "known_error": "On molecular and organic crystals with hydrogen in our tests, none with a Hubbard U, it put 14 formation energies 0.1 eV per atom below their measured enthalpies, and made volumes 5% too small, on average. Its competing phases and elements may have used any of our builds. Put on one zero, their energies agreed within 0.13 meV per atom in nine of ten, but about one magnetic run in fifty ended in another state."}, "notes": ["The values with spin–orbit coupling rest on a further run, with no atom moved. All the others leave it out.", "The hull is built from a list of measured and predicted phases of these elements, in the same method. Most of those were relaxed by a learned potential and then loosely by DFT, which in a few left the potential's cell as it was.", "The formation energy leaves out zero-point energy, which matters with so much hydrogen, and in our tests those of compounds rich in N–H bonds lay 0.06 to 0.19 eV per atom below their measured enthalpies.", "The cohesive energy is relative to free atoms, and not to free molecules.", "An organic compound can lie far above the hull and still keep, since its bonds change only over high barriers.", "The groups are judged by their atoms' distances, and leave out bonds to metals.", "A label such as H1 counts that element's sites, in the structure's order.", "Our list of phases has no other structure of this formula, so none was compared.", "In a crystal of molecules, the gap in r²SCAN+rVV10 was typically 35 to 45% narrower than by G₀W₀ in our tests."], "values": {"formation_energy_eV_per_atom": -0.077, "energy_above_hull_meV_per_atom": 176, "cohesive_energy_eV_per_atom": 5.06, "band_gap_eV": 3.17, "gap_is_direct": false, "least_direct_gap_eV": 3.18, "density_g_per_cm3": 1.88, "volume_Å3_per_atom": 10.26, "magnetic_order": "none", "formation_energy_with_spin_orbit_eV_per_atom": -0.077, "band_gap_with_spin_orbit_eV": 3.17, "least_direct_gap_with_spin_orbit_eV": 3.17, "covalent_groups_of_non_metals_per_formula_unit": {"C14H12NOS": 2}, "dimensions_of_bonding": 0, "is_polar": false, "nearest_neighbours_Å": {"N–H": 1.02, "H–C": 1.08, "C–O": 1.24, "C–C": 1.39, "C–S": 1.77, "Hg–S": 2.36}, "neighbours": {"N": "1 H at 1.02 Å and 2 C at 1.34 and 1.46 Å (C–N–C 124°)", "H1": "1 N at 1.02 Å, facing 1 O at 1.75 Å (N–H···O 161°)", "H2, H3, H4, H5, H6, H7, H8, H9, H10, H11 and H12": "1 C at 1.08 to 1.10 Å", "Hg": "2 S at 2.36 Å (180° apart)", "C1 and C13": "3 C at 1.39 to 1.51 Å", "C2, C3, C4, C6, C7, C8, C9, C10 and C11": "1 H at 1.08 to 1.09 Å and 2 C at 1.39 Å (C–C–C 120 to 121°)", "C5": "2 H at 1.09 and 1.10 Å (108° apart), 1 N at 1.46 Å and 1 C at 1.51 Å (N–C–C 112°)", "C12": "2 C at 1.39 and 1.40 Å (119° apart) and 1 S at 1.77 Å", "C14": "1 O at 1.24 Å, 1 N at 1.34 Å and 1 C at 1.50 Å", "O": "1 C at 1.24 Å", "S": "1 C at 1.77 Å and 1 Hg at 2.36 Å (C–S–Hg 99°)"}, "lowest_mixture_of_other_formulas": [{"formula": "C", "share_of_atoms": 0.424}, {"formula": "CH4", "space_group": "I-43m", "share_of_atoms": 0.254, "formation_energy_eV_per_atom": -0.258, "structure_is_from": "the Materials Project"}, {"formula": "(NH4)2S", "space_group": "Fm-3m", "share_of_atoms": 0.186, "formation_energy_eV_per_atom": -0.377, "structure_is_from": "OQMD"}, {"formula": "H2O", "space_group": "R-3", "share_of_atoms": 0.102, "formation_energy_eV_per_atom": -1.067, "structure_is_from": "the Materials Project"}, {"formula": "HgS", "space_group": "P3_221", "share_of_atoms": 0.034, "formation_energy_eV_per_atom": -0.242, "structure_is_from": "the Materials Project"}], "energy_above_that_mixture_meV_per_atom": 176}, "structure": {"cell": {"a": 4.631, "b": 11.307, "c": 12.069, "alpha": 102.53, "beta": 99.54, "gamma": 93.65}, "sites": [["N", "2i", 0.1841, 0.1964, 0.8556], ["H", "2i", 0.021, 0.7893, 0.1271], ["H", "2i", 0.0863, 0.0327, 0.7308], ["H", "2i", 0.1651, 0.4924, 0.3387], ["H", "2i", 0.1492, 0.5822, 0.1682], ["H", "2i", 0.2028, 0.6714, 0.6071], ["H", "2i", 0.2263, 0.4316, 0.5435], ["H", "2i", 0.2578, 0.9631, 0.4337], ["H", "2i", 0.2689, 0.2777, 0.3236], ["H", "2i", 0.2562, 0.4594, -0.0136], ["H", "2i", 0.4055, 0.338, 0.7048], ["H", "2i", 0.4373, 0.1105, 0.7436], ["H", "2i", 0.4451, 0.8677, 0.5951], ["Hg", "1a", 0, 0, 0], ["C", "2i", 0.085, 0.1813, 0.6463], ["C", "2i", 0.1167, 0.3457, 0.5486], ["C", "2i", 0.1231, 0.712, 0.5358], ["C", "2i", 0.1549, 0.8758, 0.4383], ["C", "2i", 0.205, 0.1228, 0.7428], ["C", "2i", 0.2187, 0.2929, 0.6393], ["C", "2i", 0.2129, 0.4391, 0.259], ["C", "2i", 0.2048, 0.4897, 0.1635], ["C", "2i", 0.2589, 0.8228, 0.529], ["C", "2i", 0.2751, 0.3194, 0.2512], ["C", "2i", 0.2649, 0.4207, 0.0614], ["C", "2i", 0.3375, 0.2497, 0.1492], ["C", "2i", 0.337, 0.302, 0.054], ["C", "2i", 0.4119, 0.2318, 0.9438], ["O", "2i", 0.3318, 0.7892, 0.0626], ["S", "2i", 0.4059, 0.0961, 0.1438]], "relaxed_in": "r²SCAN+rVV10", "before_relaxation": {"source": "a measured one from the Crystallography Open Database", "space_group": "P-1", "cell": {"a": 4.696, "b": 11.835, "c": 12.327, "alpha": 103.39, "beta": 100.94, "gamma": 92.3}, "sites": [["N", "2i", 0.1655, 0.1889, 0.8595], ["H", "2i", 0.0027, 0.7938, 0.1271], ["H", "2i", 0.057, 0.0445, 0.7322], ["H", "2i", 0.1704, 0.472, 0.3201], ["H", "2i", 0.1795, 0.5565, 0.1698], ["H", "2i", 0.1807, 0.6833, 0.5837], ["H", "2i", 0.1975, 0.4042, 0.5598], ["H", "2i", 0.2458, 0.9453, 0.4337], ["H", "2i", 0.2592, 0.2799, 0.303], ["H", "2i", 0.2723, 0.4459, 0.0008], ["H", "2i", 0.3511, 0.3179, 0.7078], ["H", "2i", 0.3754, 0.0986, 0.7448], ["H", "2i", 0.4102, 0.8559, 0.5791], ["Hg", "1a", 0, 0, 0], ["C", "2i", 0.0712, 0.1784, 0.6531], ["C", "2i", 0.1049, 0.3336, 0.5606], ["C", "2i", 0.1181, 0.7178, 0.5238], ["C", "2i", 0.1557, 0.8738, 0.4336], ["C", "2i", 0.1767, 0.1172, 0.7464], ["C", "2i", 0.1972, 0.281, 0.6493], ["C", "2i", 0.21, 0.4283, 0.2525], ["C", "2i", 0.2148, 0.4786, 0.1629], ["C", "2i", 0.2524, 0.8207, 0.5214], ["C", "2i", 0.2636, 0.3134, 0.242], ["C", "2i", 0.2728, 0.4126, 0.0622], ["C", "2i", 0.3239, 0.2467, 0.1429], ["C", "2i", 0.3311, 0.298, 0.0526], ["C", "2i", 0.3953, 0.2289, 0.9423], ["O", "2i", 0.3543, 0.7886, 0.0684], ["S", "2i", 0.3996, 0.0999, 0.137]]}}, "measured": ["Measured at an unlisted temperature: a = 4.696 Å, b = 11.835 Å, c = 12.327 Å, α = 103.39°, β = 100.94° and γ = 92.30° (Inorganic Chemistry, 2005; COD 4308862). The relaxed volume is 7.2% smaller. In the measured cell, the relaxed fractional coordinates put every atom but H within 0.24 Å of its measured place, and every H within 0.45 Å. A measured place of H is often rough, above all where it was found with X-rays, which hardly see H and put it too near the atom that it is bonded to."], "notes_on_the_results": {"notes": ["DFT reaches this structure both by itself and after a learned potential has taken the relaxation's first steps. No distortion of lower symmetry was looked for, except any that an order of spins or orbitals brings, so the crystal may be unstable against one.", "Its volume ends 7% smaller than in the measured structure from which it began. The calculation leaves out thermal and zero-point expansion.", "The strongest bonds, judged by their lengths, form separate HgC₂₈O₂N₂H₂₄S₂ groups, and the shortest contact between those is H–O at 1.75 Å. Between atoms other than H it is N–O at 2.73 Å.", "The formation energy is relative to N₂ molecules, H₂ molecules, solid Hg, graphite, O₂ molecules and orthorhombic S₈.", "No moments survive from a start with parallel spins.", "The band gap is indirect, from the zone-boundary point k = (0.5, −0.5, 0) to a point near k = (0.07, 0.3, −0.45). The least direct gap lies at the zone-boundary point k = (0, 0.5, −0.5). Here k is in the reciprocal axes of the conventional cell."]}, "run_times": {"relaxation_and_ground_state": ["The learned potential PET-MAD, first guess at the structure, which DFT may not use (59 atoms): 25 s on 4 vCPUs (Intel Xeon).", "r²SCAN+rVV10 single point, 3 runs (59 atoms, 16 k-points): from 11 s to 19 s (both of those: spin-polarised) on 16 vCPUs, summing to 48 s.", "r²SCAN+rVV10 relaxation, 4 runs (59 atoms): from 16 s (20 k-points, 2 steps) to 44 s (12 k-points, 10 steps) on 16 vCPUs, summing to 2.2 min.", "r²SCAN+rVV10 single point with band energies, 3 runs (59 atoms, 20 k-points): from 14 s (bands at 15 k-points) to 32 s (bands at 66 k-points) on 16 vCPUs, summing to 62 s.", "r²SCAN+rVV10+SOC single point with band energies (59 atoms, 16 k-points, bands at 12 k-points): 37 s on 16 vCPUs (Intel Xeon).", "Together these used 76 vCPU-minutes."]}}